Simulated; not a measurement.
{"formula": "CaY2O4", "space_group": "Fd-3m", "property": "elastic stiffness", "method": {"name": "r²SCAN, from the stresses under strains of about 1% with the atoms relaxed, at 0 K", "program": "dft", "known_error": "In our tests of r²SCAN on semiconductors and insulators without moments, the bulk modulus was typically 6% from the measured one (167 crystals), and the shear modulus 4%, mostly too high (57)."}, "notes": ["The constants are the independent ones, in Voigt's notation.", "The first three moduli are a polycrystal's, as Hill's means of Reuss's and Voigt's bounds, and they give the sound speeds and the Debye temperature. The hydrostatic bulk modulus is a single crystal's, in the limit of zero pressure. The minimum conductivity is Cahill's estimate of what vibrations alone would carry in the same solid fully disordered, at high temperature, and isn't the crystal's.", "An elastically stable crystal can still have unstable vibrations.", "The remaining notes are on the crystal's structure and ground state.", "The gap in r²SCAN is typically 20 to 30% too narrow, by our tests."], "values": {"bulk_modulus_GPa": 120, "shear_modulus_GPa": 49.5, "young_modulus_GPa": 131, "poisson_ratio": 0.32, "elastically_stable": true, "elastic_constants_GPa": {"C11": 167, "C12": 96.9, "C44": 62.6}, "density_g_per_cm3": 4.23, "hydrostatic_bulk_modulus_GPa": 120, "bulk_modulus_bounds_GPa": [120, 120], "shear_modulus_bounds_GPa": [47.5, 51.5], "universal_anisotropy_index": 0.43, "bulk_over_shear_modulus": 2.43, "young_moduli_along_x_y_z_GPa": [95.5, 95.5, 95.5], "linear_compressibilities_along_x_y_z_per_TPa": [2.77, 2.77, 2.77], "longitudinal_sound_speed_km_per_s": 6.63, "transverse_sound_speed_km_per_s": 3.42, "mean_sound_speed_km_per_s": 3.83, "debye_temperature_K": 454, "minimum_lattice_thermal_conductivity_W_per_m_K": 1.2}, "structure": {"origin_choice": 2, "cell": {"a": 9.6}, "sites": [["Ca", "8a", 0.125, 0.125, 0.125], ["Y", "16d", 0.5, 0.5, 0.5], ["O", "32e", 0.263, 0.263, 0.263]], "relaxed_in": "r²SCAN", "starting_structure": "a calculated one from the Materials Project"}, "ground_state": {"method": "r²SCAN", "program": "dft", "energy_above_hull_meV_per_atom": 57, "magnetic_order": "none"}, "run_times": {"this_property": ["r²SCAN relaxation in a fixed cell for the elastic constants, 3 runs (14 atoms, 5×5×5 k-mesh): from 10 s (1 step) to 22 s (3 steps) on 4 vCPUs (Intel Xeon), summing to 51 s."]}}